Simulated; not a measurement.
{"formula": "K4Nb2Si8O23", "space_group": "P-1", "property": "infrared spectrum", "method": {"name": "r²SCAN, from the harmonic vibrations at Γ and the Born charges", "program": "dft", "known_error": "In our tests of r²SCAN on 200 measured infrared and Raman lines of 41 crystals, half of the frequencies were within 1.6% and nine in ten within 7%, soft ones worst, but no intensity was compared with a measurement."}, "notes": ["By symmetry, the optical modes are 54Ag, seen in Raman spectra alone; and 54Au, seen in infrared spectra alone.", "Only a few kinds of bond are examined in naming a mode's motion, so it may also stretch others.", "The lines are at their harmonic, transverse frequencies. Stability away from Γ wasn't calculated. Intensities are areas, averaged over directions and for a mole of the formula as it's written. A relative one has the largest as 100, and is null where symmetry forbids the line. Only the main shares of the kinetic energy are given.", "The remaining notes are on the crystal's structure and ground state.", "In a wide-gap oxide of Ti, V, Nb, Ta, Mo or W, the gap in r²SCAN is typically 0 to 15% below the measured edge of absorption, by our tests."], "caution": "Some of these results are doubtful; see the notes after them.", "structure": {"cell": {"a": 6.751, "b": 7.84, "c": 10.969, "alpha": 76.22, "beta": 89.83, "gamma": 72.34}, "sites": [["K", "2i", 0.2768, 0.2503, 0.4737], ["K", "2i", 0.3285, 0.1802, 0.1433], ["Nb", "2i", 0.2145, 0.7838, 0.6989], ["Si", "2i", 0.0188, 0.4077, 0.7822], ["Si", "2i", 0.1782, 0.8045, 0.0134], ["Si", "2i", 0.1746, 0.7968, 0.3801], ["Si", "2i", 0.4773, 0.3234, 0.7705], ["O", "1a", 0, 0, 0], ["O", "2i", 0.0042, 0.3792, 0.2521], ["O", "2i", 0.0497, 0.0079, 0.3114], ["O", "2i", 0.0964, 0.648, 0.3263], ["O", "2i", 0.0808, 0.6442, 0.0831], ["O", "2i", 0.1515, 0.7511, 0.5284], ["O", "2i", 0.2588, 0.7777, 0.8813], ["O", "2i", 0.2611, 0.2752, 0.795], ["O", "2i", 0.372, 0.8019, 0.1032], ["O", "2i", 0.3861, 0.9114, 0.643], ["O", "2i", 0.4205, 0.7583, 0.3475], ["O", "2i", 0.4451, 0.5392, 0.7419]], "relaxed_in": "r²SCAN", "starting_structure": "a calculated one from the Materials Project"}, "values": {"infrared_active_lines": 54, "strongest_line_cm-1": 984, "its_intensity_km_per_mol": 5813, "total_intensity_km_per_mol": 31788, "highest_polar_longitudinal_frequency_cm-1": 1209, "lines": [{"frequency_cm-1": 43, "symmetry": "Ag", "relative_intensity": null, "raman_active": true, "kinetic_energy": "O 51%, K 27%"}, {"frequency_cm-1": 54, "symmetry": "Au", "relative_intensity": 0, "raman_active": false, "kinetic_energy": "K 58%, O 36%"}, {"frequency_cm-1": 56, "symmetry": "Ag", "relative_intensity": null, "raman_active": true, "kinetic_energy": "O 37%, K 36%"}, {"frequency_cm-1": 64, "symmetry": "Au", "relative_intensity": 0, "raman_active": false, "kinetic_energy": "O 50%, K 36%"}, {"frequency_cm-1": 66, "symmetry": "Ag", "relative_intensity": null, "raman_active": true, "kinetic_energy": "K 70%, O 19%"}, {"frequency_cm-1": 71, "symmetry": "Au", "relative_intensity": 2, "raman_active": false, "kinetic_energy": "K 61%, O 31%"}, {"frequency_cm-1": 84, "symmetry": "Ag", "relative_intensity": null, "raman_active": true, "kinetic_energy": "O 52%, K 25%, Si 19%"}, {"frequency_cm-1": 87, "symmetry": "Ag", "relative_intensity": null, "raman_active": true, "kinetic_energy": "K 81%"}, {"frequency_cm-1": 88, "symmetry": "Ag", "relative_intensity": null, "raman_active": true, "kinetic_energy": "K 70%, O 18%"}, {"frequency_cm-1": 89, "symmetry": "Au", "relative_intensity": 0, "raman_active": false, "kinetic_energy": "K 51%, O 38%"}, {"frequency_cm-1": 97, "symmetry": "Au", "relative_intensity": 0, "raman_active": false, "kinetic_energy": "K 74%, O 22%"}, {"frequency_cm-1": 107, "symmetry": "Ag", "relative_intensity": null, "raman_active": true, "kinetic_energy": "K 45%, O 34%, Si 18%"}, {"frequency_cm-1": 107, "symmetry": "Au", "relative_intensity": 3, "raman_active": false, "kinetic_energy": "K 49%, O 44%"}, {"frequency_cm-1": 114, "symmetry": "Au", "relative_intensity": 1, "raman_active": false, "kinetic_energy": "K 66%, O 25%"}, {"frequency_cm-1": 117, "symmetry": "Ag", "relative_intensity": null, "raman_active": true, "kinetic_energy": "K 51%, O 29%"}, {"frequency_cm-1": 121, "symmetry": "Ag", "relative_intensity": null, "raman_active": true, "kinetic_energy": "K 52%, O 28%"}, {"frequency_cm-1": 124, "symmetry": "Au", "relative_intensity": 0, "raman_active": false, "kinetic_energy": "O 52%, K 40%"}, {"frequency_cm-1": 126, "symmetry": "Ag", "relative_intensity": null, "raman_active": true, "kinetic_energy": "O 54%, K 37%"}, {"frequency_cm-1": 131, "symmetry": "Au", "relative_intensity": 1, "raman_active": false, "kinetic_energy": "O 46%, K 46%"}, {"frequency_cm-1": 131, "symmetry": "Ag", "relative_intensity": null, "raman_active": true, "kinetic_energy": "K 58%, O 26%"}, {"frequency_cm-1": 138, "symmetry": "Ag", "relative_intensity": null, "raman_active": true, "kinetic_energy": "O 47%, K 23%, Nb 17%"}, {"frequency_cm-1": 146, "symmetry": "Au", "relative_intensity": 1, "raman_active": false, "kinetic_energy": "K 51%, O 37%"}, {"frequency_cm-1": 164, "symmetry": "Ag", "relative_intensity": null, "raman_active": true, "kinetic_energy": "O 78%, Si 18%"}, {"frequency_cm-1": 167, "symmetry": "Au", "relative_intensity": 0, "raman_active": false, "kinetic_energy": "O 64%, Si 19%"}, {"frequency_cm-1": 169, "symmetry": "Au", "relative_intensity": 0, "raman_active": false, "kinetic_energy": "O 76%, Si 18%"}, {"frequency_cm-1": 176, "symmetry": "Ag", "relative_intensity": null, "raman_active": true, "kinetic_energy": "O 60%, Nb 21%"}, {"frequency_cm-1": 188, "symmetry": "Au", "relative_intensity": 0, "raman_active": false, "kinetic_energy": "O 82%"}, {"frequency_cm-1": 198, "symmetry": "Ag", "relative_intensity": null, "raman_active": true, "kinetic_energy": "O 68%, Si 17%"}, {"frequency_cm-1": 200, "symmetry": "Au", "relative_intensity": 1, "raman_active": false, "kinetic_energy": "O 66%, Nb 19%"}, {"frequency_cm-1": 208, "symmetry": "Ag", "relative_intensity": null, "raman_active": true, "kinetic_energy": "O 66%, Nb 20%"}, {"frequency_cm-1": 219, "symmetry": "Au", "relative_intensity": 1, "raman_active": false, "kinetic_energy": "O 57%, Nb 28%"}, {"frequency_cm-1": 227, "symmetry": "Ag", "relative_intensity": null, "raman_active": true, "kinetic_energy": "O 80%"}, {"frequency_cm-1": 230, "symmetry": "Ag", "relative_intensity": null, "raman_active": true, "kinetic_energy": "O 74%, Nb 18%"}, {"frequency_cm-1": 235, "symmetry": "Au", "relative_intensity": 0, "raman_active": false, "kinetic_energy": "O 75%"}, {"frequency_cm-1": 240, "symmetry": "Au", "relative_intensity": 0, "raman_active": false, "kinetic_energy": "O 75%, Si 21%"}, {"frequency_cm-1": 256, "symmetry": "Au", "relative_intensity": 7, "raman_active": false, "kinetic_energy": "O 70%, Nb 18%"}, {"frequency_cm-1": 260, "symmetry": "Ag", "relative_intensity": null, "raman_active": true, "kinetic_energy": "O 67%, Nb 24%"}, {"frequency_cm-1": 263, "symmetry": "Ag", "relative_intensity": null, "raman_active": true, "kinetic_energy": "O 92%"}, {"frequency_cm-1": 266, "symmetry": "Au", "relative_intensity": 2, "raman_active": false, "kinetic_energy": "O 85%"}, {"frequency_cm-1": 278, "symmetry": "Au", "relative_intensity": 4, "raman_active": false, "kinetic_energy": "O 78%"}, {"frequency_cm-1": 279, "symmetry": "Ag", "relative_intensity": null, "raman_active": true, "kinetic_energy": "O 79%, Si 17%"}, {"frequency_cm-1": 297, "symmetry": "Au", "relative_intensity": 6, "raman_active": false, "kinetic_energy": "O 86%"}, {"frequency_cm-1": 298, "symmetry": "Ag", "relative_intensity": null, "raman_active": true, "kinetic_energy": "O 66%, Nb 24%"}, {"frequency_cm-1": 299, "symmetry": "Au", "relative_intensity": 16, "raman_active": false, "kinetic_energy": "O 68%, Nb 25%"}, {"frequency_cm-1": 300, "symmetry": "Ag", "relative_intensity": null, "raman_active": true, "kinetic_energy": "O 84%"}, {"frequency_cm-1": 307, "symmetry": "Au", "relative_intensity": 7, "raman_active": false, "kinetic_energy": "O 74%, Nb 17%"}, {"frequency_cm-1": 316, "symmetry": "Ag", "relative_intensity": null, "raman_active": true, "kinetic_energy": "O 88%"}, {"frequency_cm-1": 325, "symmetry": "Au", "relative_intensity": 2, "raman_active": false, "kinetic_energy": "O 92%"}, {"frequency_cm-1": 334, "symmetry": "Au", "relative_intensity": 13, "raman_active": false, "kinetic_energy": "O 83%"}, {"frequency_cm-1": 335, "symmetry": "Ag", "relative_intensity": null, "raman_active": true, "kinetic_energy": "O 85%"}, {"frequency_cm-1": 340, "symmetry": "Ag", "relative_intensity": null, "raman_active": true, "kinetic_energy": "O 81%, Si 16%"}, {"frequency_cm-1": 361, "symmetry": "Ag", "relative_intensity": null, "raman_active": true, "kinetic_energy": "O 80%, Si 20%"}, {"frequency_cm-1": 374, "symmetry": "Au", "relative_intensity": 3, "raman_active": false, "kinetic_energy": "O 82%, Si 17%"}, {"frequency_cm-1": 384, "symmetry": "Ag", "relative_intensity": null, "raman_active": true, "kinetic_energy": "O 76%, Si 22%"}, {"frequency_cm-1": 385, "symmetry": "Au", "relative_intensity": 3, "raman_active": false, "kinetic_energy": "O 95%"}, {"frequency_cm-1": 392, "symmetry": "Au", "relative_intensity": 11, "raman_active": false, "kinetic_energy": "O 83%, Si 17%"}, {"frequency_cm-1": 401, "symmetry": "Ag", "relative_intensity": null, "raman_active": true, "kinetic_energy": "O 64%, Si 36%"}, {"frequency_cm-1": 411, "symmetry": "Au", "relative_intensity": 10, "raman_active": false, "kinetic_energy": "O 65%, Si 35%"}, {"frequency_cm-1": 413, "symmetry": "Ag", "relative_intensity": null, "raman_active": true, "kinetic_energy": "O 89%"}, {"frequency_cm-1": 422, "symmetry": "Ag", "relative_intensity": null, "raman_active": true, "kinetic_energy": "O 88%"}, {"frequency_cm-1": 423, "symmetry": "Au", "relative_intensity": 12, "raman_active": false, "kinetic_energy": "O 78%, Si 21%"}, {"frequency_cm-1": 433, "symmetry": "Au", "relative_intensity": 4, "raman_active": false, "kinetic_energy": "O 67%, Si 32%"}, {"frequency_cm-1": 437, "symmetry": "Ag", "relative_intensity": null, "raman_active": true, "kinetic_energy": "O 66%, Si 33%"}, {"frequency_cm-1": 443, "symmetry": "Ag", "relative_intensity": null, "raman_active": true, "kinetic_energy": "O 77%, Si 20%"}, {"frequency_cm-1": 454, "symmetry": "Au", "relative_intensity": 5, "raman_active": false, "kinetic_energy": "O 66%, Si 32%"}, {"frequency_cm-1": 460, "symmetry": "Au", "relative_intensity": 6, "raman_active": false, "kinetic_energy": "O 74%, Si 24%"}, {"frequency_cm-1": 472, "symmetry": "Au", "relative_intensity": 4, "raman_active": false, "kinetic_energy": "O 73%, Si 25%"}, {"frequency_cm-1": 475, "symmetry": "Ag", "relative_intensity": null, "raman_active": true, "kinetic_energy": "O 77%, Si 22%"}, {"frequency_cm-1": 509, "symmetry": "Au", "relative_intensity": 0, "raman_active": false, "kinetic_energy": "O 65%, Si 29%"}, {"frequency_cm-1": 514, "symmetry": "Ag", "relative_intensity": null, "raman_active": true, "kinetic_energy": "O 58%, Si 33%"}, {"frequency_cm-1": 524, "symmetry": "Ag", "relative_intensity": null, "raman_active": true, "kinetic_energy": "O 63%, Si 30%"}, {"frequency_cm-1": 535, "symmetry": "Au", "relative_intensity": 7, "raman_active": false, "kinetic_energy": "O 59%, Si 32%"}, {"frequency_cm-1": 571, "symmetry": "Au", "relative_intensity": 1, "raman_active": false, "kinetic_energy": "O 66%, Si 31%"}, {"frequency_cm-1": 573, "symmetry": "Ag", "relative_intensity": null, "raman_active": true, "kinetic_energy": "O 61%, Si 32%"}, {"frequency_cm-1": 606, "symmetry": "Ag", "relative_intensity": null, "raman_active": true, "kinetic_energy": "Si 53%, O 46%"}, {"frequency_cm-1": 608, "symmetry": "Au", "relative_intensity": 0, "raman_active": false, "kinetic_energy": "Si 50%, O 49%"}, {"frequency_cm-1": 649, "symmetry": "Ag", "relative_intensity": null, "raman_active": true, "kinetic_energy": "Si 58%, O 41%"}, {"frequency_cm-1": 679, "symmetry": "Au", "relative_intensity": 10, "raman_active": false, "kinetic_energy": "Si 60%, O 39%"}, {"frequency_cm-1": 703, "symmetry": "Ag", "relative_intensity": null, "raman_active": true, "kinetic_energy": "Si 56%, O 43%"}, {"frequency_cm-1": 717, "symmetry": "Au", "relative_intensity": 23, "raman_active": false, "kinetic_energy": "Si 56%, O 44%"}, {"frequency_cm-1": 745, "symmetry": "Ag", "relative_intensity": null, "raman_active": true, "kinetic_energy": "Si 62%, O 37%"}, {"frequency_cm-1": 771, "symmetry": "Au", "relative_intensity": 1, "raman_active": false, "kinetic_energy": "Si 64%, O 36%", "motion": "stretches Si–O"}, {"frequency_cm-1": 781, "symmetry": "Ag", "relative_intensity": null, "raman_active": true, "kinetic_energy": "Si 74%, O 26%", "motion": "stretches Si–O"}, {"frequency_cm-1": 785, "symmetry": "Au", "relative_intensity": 3, "raman_active": false, "kinetic_energy": "Si 70%, O 29%", "motion": "stretches Si–O"}, {"frequency_cm-1": 801, "symmetry": "Ag", "relative_intensity": null, "raman_active": true, "kinetic_energy": "Si 73%, O 27%", "motion": "stretches Si–O"}, {"frequency_cm-1": 836, "symmetry": "Au", "relative_intensity": 28, "raman_active": false, "kinetic_energy": "O 84%"}, {"frequency_cm-1": 857, "symmetry": "Ag", "relative_intensity": null, "raman_active": true, "kinetic_energy": "O 85%"}, {"frequency_cm-1": 942, "symmetry": "Au", "relative_intensity": 81, "raman_active": false, "kinetic_energy": "O 67%, Si 33%", "motion": "stretches Si–O"}, {"frequency_cm-1": 944, "symmetry": "Ag", "relative_intensity": null, "raman_active": true, "kinetic_energy": "O 66%, Si 34%", "motion": "stretches Si–O"}, {"frequency_cm-1": 969, "symmetry": "Ag", "relative_intensity": null, "raman_active": true, "kinetic_energy": "O 62%, Si 37%", "motion": "stretches Si–O"}, {"frequency_cm-1": 979, "symmetry": "Au", "relative_intensity": 32, "raman_active": false, "kinetic_energy": "O 76%, Si 24%", "motion": "stretches Si–O"}, {"frequency_cm-1": 982, "symmetry": "Ag", "relative_intensity": null, "raman_active": true, "kinetic_energy": "O 76%, Si 24%", "motion": "stretches Si–O"}, {"frequency_cm-1": 984, "symmetry": "Au", "relative_intensity": 100, "raman_active": false, "kinetic_energy": "O 65%, Si 35%", "motion": "stretches Si–O"}, {"frequency_cm-1": 996, "symmetry": "Ag", "relative_intensity": null, "raman_active": true, "kinetic_energy": "O 65%, Si 35%", "motion": "stretches Si–O"}, {"frequency_cm-1": 1006, "symmetry": "Au", "relative_intensity": 23, "raman_active": false, "kinetic_energy": "O 67%, Si 33%", "motion": "stretches Si–O"}, {"frequency_cm-1": 1012, "symmetry": "Au", "relative_intensity": 36, "raman_active": false, "kinetic_energy": "O 76%, Si 24%", "motion": "stretches Si–O"}, {"frequency_cm-1": 1013, "symmetry": "Ag", "relative_intensity": null, "raman_active": true, "kinetic_energy": "O 75%, Si 25%", "motion": "stretches Si–O"}, {"frequency_cm-1": 1018, "symmetry": "Ag", "relative_intensity": null, "raman_active": true, "kinetic_energy": "O 64%, Si 36%", "motion": "stretches Si–O"}, {"frequency_cm-1": 1035, "symmetry": "Au", "relative_intensity": 26, "raman_active": false, "kinetic_energy": "O 70%, Si 30%", "motion": "stretches Si–O"}, {"frequency_cm-1": 1062, "symmetry": "Au", "relative_intensity": 13, "raman_active": false, "kinetic_energy": "O 80%, Si 20%", "motion": "stretches Si–O"}, {"frequency_cm-1": 1069, "symmetry": "Ag", "relative_intensity": null, "raman_active": true, "kinetic_energy": "O 83%, Si 17%", "motion": "stretches Si–O"}, {"frequency_cm-1": 1081, "symmetry": "Au", "relative_intensity": 4, "raman_active": false, "kinetic_energy": "O 80%, Si 20%", "motion": "stretches Si–O"}, {"frequency_cm-1": 1097, "symmetry": "Ag", "relative_intensity": null, "raman_active": true, "kinetic_energy": "O 81%, Si 19%", "motion": "stretches Si–O"}, {"frequency_cm-1": 1105, "symmetry": "Au", "relative_intensity": 11, "raman_active": false, "kinetic_energy": "O 81%, Si 19%", "motion": "stretches Si–O"}, {"frequency_cm-1": 1113, "symmetry": "Ag", "relative_intensity": null, "raman_active": true, "kinetic_energy": "O 79%, Si 21%", "motion": "stretches Si–O"}, {"frequency_cm-1": 1136, "symmetry": "Ag", "relative_intensity": null, "raman_active": true, "kinetic_energy": "O 72%, Si 28%", "motion": "stretches Si–O"}, {"frequency_cm-1": 1144, "symmetry": "Au", "relative_intensity": 10, "raman_active": false, "kinetic_energy": "O 71%, Si 29%", "motion": "stretches Si–O"}, {"frequency_cm-1": 1188, "symmetry": "Au", "relative_intensity": 9, "raman_active": false, "kinetic_energy": "O 81%, Si 19%", "motion": "stretches Si–O"}]}, "ground_state": {"method": "r²SCAN", "program": "dft", "energy_above_hull_meV_per_atom": 0, "magnetic_order": "none"}, "notes_on_the_results": {"notes": ["The second strongest line, at 942 cm⁻¹, is 81% as strong as the strongest, so a small error could make them change places.", "The Born charges, as means over directions and each element's atoms, are 1.22 for K, 5.40 for Nb, 3.45 for Si and −1.88 for O. A line's dipole needn't follow from the mean Born charges, since their principal values run from 2.81 to 4.39 for Si and from −4.03 to −1.00 for O."]}, "run_times": {"this_property": ["r²SCAN DFPT Γ-point phonons, permittivity and Born charges with their ground state (37 atoms, 24 k-points, further k-points of its own for the field's response): 3.1 min on 16 vCPUs (Intel Xeon)."]}}